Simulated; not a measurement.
{"material": "Ce(001) on HfSiO₄(100) (zircon structure)", "family": "metal films on ceramics with which they would react", "design": {"metal": "Ce(001)", "substrate": "HfSiO4(100)"}, "method": "The DFT code. r²SCAN+rVV10 with PAW at 450 eV, with spin where the film is Fe, Co, Ni or Cr. A film of four planes (six for Ga, Sb and Bi) is strained to share a cell with the ceramic's slab, usually of up to 140 atoms. PET-MAD picks the best of 16 placings, and DFT relaxes the ceramic's upper half and the film's two nearest planes, with the rest of the film rigid. Barriers use the bulk's HSE06 band edges. Each material's crystal, surface energy and band edges were calculated once beforehand, and aren't among a design's timed runs.", "check_against_measurements": {"summary": "This method failed its check. On 45 pairs that would react, changes in the work of adhesion were 1.3 J/m² from those of liquid drops, mostly read at second hand, where 0.45 was allowed and predicting none gives 0.94. Under half of the large changes had the right sign. The drops' works were divided by 0.78, for temperature. A real drop lies on the products of its reaction, while this film lies on the unreacted crystal. The angle was not scored, and the height and any barrier are unchecked.", "properties": {}}, "no_result": "A structure did not settle.", "run_times": ["search of a film's placings with PET-MAD (148 atoms): 218 s on 16 vCPUs (AMD EPYC).", "r²SCAN+rVV10 relaxation of a slab, 8 runs (40 to 148 atoms): 4,577 to 7,310 s each on 16 vCPUs (AMD EPYC, Intel Xeon).", "r²SCAN+rVV10 relaxation of a slab (108 atoms): 82 s on 16 vCPUs (Intel Xeon)."]}